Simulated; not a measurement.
{"material": "amorphous SiO₂/largely crystalline HfO₂ with an oxide layer of 50% La and 50% Na", "family": "dipole layers between amorphous silica and largely crystalline hafnia", "design": {"dopant": "Na", "codopant": "La", "share": 50}, "added_cations_1e14_per_cm2": {"La": 3.63, "Na": 3.63}, "method": "Learned potentials made this structure. NEP89 quenched the two films, and PET-MAD relaxed them, and then, with every mass set to 25 u, melted the middle of the stack at 5000 K, held it at 3200 K for 4.5 ps, cooled it to 1400 K in 9 ps and then to 100 K, and relaxed it. r²SCAN at 500 eV (PAW, Γ point, dipole correction) then relaxed it for up to 12 steps, towards 0.12 eV/Å. Atoms tagged 0 stayed where the potentials put them, and those tagged 2 moved as one body. The undoped stacks' and crystalline oxides' values were calculated beforehand in the DFT code, with the same PAW files. A threshold shift is the vacuum step of a blank, which is the same stack with a layer of HfO₂, less this stack's.", "check_against_measurements": "This method missed its check: for six elements, differences between mean shifts were 0.32 V off, where 0.25 was allowed and predicting no change gives 0.44. That supports a large change's direction, and not its size. The other quantities are unchecked. No measured shift was compared for Na.", "limits": "There is no silicon channel, gate metal or fixed charge, and the layer was put at the interface by hand. The potentials have no explicit long-range electrostatics. PET-MAD's energies favour large dipoles more than r²SCAN's do, so it probably exaggerates differences between layers. The slab's free faces can set its gap. The melt's height is fixed by an assumed volume for each oxide, which the added thickness mostly repeats.", "note": "This is one small glass. Its step scatters from glass to glass by 0.6 to 1.2 V, depending on the layer, so only the mean of many is a prediction. A state's shares are as the DFT code divides it among the atoms, and another division would give other shares.", "zero_of_the_shifts": "The blank only adds HfO₂ to HfO₂, which should shift nothing, yet its vacuum step lies 0.26 ± 0.05 V from that of the stack with no layer, for an unknown cause. So the zero of these shifts is unsure by about that much, and those from the blank were mostly more negative than the measured ones.", "threshold_shift_of_all_cells_V": {"mean": -1.167, "standard_error": 0.083, "cells": 125, "mean_from_the_stack_with_no_layer": -0.897}, "r2SCAN": {"vacuum_step_hafnia_less_silica_eV": -0.614, "slab_gap_eV": 4.003, "highest_filled_state_shares": {"Si": 0.04, "O": 0.94, "Hf": 0.01, "La": 0.01, "Na": 0.0}, "lowest_empty_state_shares": {"Si": 0.18, "O": 0.6, "Hf": 0.12, "La": 0.05, "Na": 0.06}, "threshold_shift_V": -1.408, "largest_force_left_eV_per_angstrom": 0.73, "dopants": {"La": {"effective_coordination_number": 5.29, "oxygen_bond_angstrom": 2.428, "share_of_its_oxygens_on_Si": 0.57, "share_of_its_oxygens_on_Hf": 0.62}, "Na": {"effective_coordination_number": 3.65, "oxygen_bond_angstrom": 2.376, "share_of_its_oxygens_on_Si": 1.0, "share_of_its_oxygens_on_Hf": 0.0}}, "Si_O_Si_bridges": 41, "oxygens_on_one_Si": 14, "O_O_bonds": 0}, "structure_from_the_learned_potentials": {"cell_angstrom": [10.5, 10.5, 29.0], "elements": "Si O Si O Si O Si Si O O O Si O Si O O O Si O O O O Si O Si O O O O Si O O O O O O Si Si Si Si Si O O O O O Si O O O O O O O O O Si O O O Si Si O O O Si O Si O O Si Si O O Hf Hf O O Hf O Hf O O O O Hf Hf O Hf O Hf O O Hf O O O O O Hf O Hf O O O O Hf O O O O Hf O O Hf O O Hf Hf O O Hf O Hf Hf O Hf O O O Hf O O O Hf O O O O O O Hf Hf O La O Na La O O O La Na O O Na Na La O O", "tags": "0101000011111101111111011001100100101110100001111000001000010100110100101212211221211221122211122111212111112212111122111222121212212212221212221111111111111111", "positions_angstrom": [[3.743, 9.258, 7.328], [5.59, 2.982, 11.17], [0.996, 9.025, 6.487], [3.792, 1.169, 10.704], [5.669, 6.847, 7.494], [3.729, 0.395, 7.542], [1.188, 6.043, 6.167], [9.689, 3.949, 5.936], [8.05, 9.64, 15.025], [2.04, 9.891, 10.571], [9.468, 5.472, 12.325], [8.799, 1.084, 9.444], [3.867, 9.895, 12.699], [3.032, 4.456, 11.965], [6.398, 7.084, 8.92], [5.621, 4.994, 16.619], [4.522, 4.987, 12.393], [7.803, 5.613, 12.256], [0.095, 4.565, 10.043], [9.31, 10.187, 10.141], [7.136, 4.278, 12.918], [0.285, 3.212, 12.484], [3.985, 4.706, 6.289], [1.257, 9.97, 17.956], [1.468, 2.396, 13.313], [5.349, 4.508, 5.363], [6.988, 3.467, 7.197], [8.757, 2.173, 10.566], [2.764, 3.392, 13.175], [10.188, 5.199, 8.602], [9.614, 4.097, 7.563], [9.783, 8.97, 12.475], [8.946, 6.193, 8.886], [3.477, 3.138, 6.527], [1.687, 5.37, 11.936], [4.702, 2.614, 8.609], [5.632, 3.692, 12.678], [9.668, 8.774, 10.899], [4.315, 2.579, 10.208], [4.295, 1.884, 7.224], [0.212, 4.637, 11.662], [2.595, 9.152, 6.179], [4.532, 5.652, 7.539], [8.241, 4.316, 5.231], [0.747, 9.041, 8.098], [3.18, 3.72, 10.523], [5.8, 6.443, 15.767], [8.29, 7.98, 10.536], [0.51, 7.988, 10.268], [8.18, 1.117, 6.192], [0.695, 7.567, 5.82], [9.844, 1.242, 8.202], [0.072, 10.287, 5.999], [0.232, 5.026, 5.35], [1.752, 1.052, 12.464], [2.716, 5.594, 5.764], [6.854, 4.629, 6.045], [5.634, 1.477, 6.412], [7.288, 1.22, 8.603], [5.282, 2.847, 13.97], [9.772, 1.103, 6.55], [8.075, 0.123, 16.297], [5.046, 8.304, 6.992], [3.22, 8.6, 8.721], [7.333, 5.487, 10.691], [7.731, 6.746, 9.733], [6.85, 6.189, 6.555], [1.674, 8.832, 9.421], [0.929, 5.877, 7.778], [10.278, 2.436, 5.752], [2.924, 0.176, 11.682], [7.044, 1.832, 7.107], [4.007, 10.008, 18.111], [3.03, 3.098, 21.757], [5.319, 1.185, 18.216], [1.781, 6.59, 23.343], [5.884, 4.845, 23.767], [9.553, 4.844, 20.204], [2.583, 10.159, 19.594], [0.634, 4.841, 23.769], [1.782, 3.093, 23.343], [4.214, 1.521, 16.428], [8.279, 3.092, 21.757], [4.225, 1.3, 20.053], [9.822, 3.42, 17.927], [9.693, 8.341, 22.239], [7.031, 3.093, 23.344], [1.583, 6.874, 17.964], [2.909, 3.07, 19.554], [0.637, 8.341, 23.763], [4.444, 8.345, 22.239], [5.558, 10.094, 21.953], [7.235, 1.699, 18.974], [5.463, 5.091, 18.616], [6.364, 9.822, 19.226], [0.636, 1.343, 23.766], [8.278, 6.596, 21.756], [7.271, 4.545, 19.192], [1.482, 8.376, 19.877], [5.262, 8.393, 18.37], [3.077, 4.846, 23.715], [8.382, 6.388, 19.59], [0.307, 6.589, 21.953], [1.723, 1.474, 19.541], [4.112, 8.274, 20.115], [5.755, 7.954, 16.461], [8.215, 10.295, 19.586], [0.478, 7.959, 16.039], [0.309, 3.093, 21.953], [3.028, 10.092, 21.755], [9.178, 8.388, 19.858], [9.694, 4.841, 22.24], [9.509, 1.288, 20.112], [3.988, 6.657, 18.023], [2.485, 7.162, 16.12], [1.317, 2.16, 14.872], [8.328, 1.346, 23.715], [1.78, 10.091, 23.34], [0.123, 8.34, 18.057], [1.723, 4.866, 19.554], [8.877, 1.487, 16.035], [9.694, 1.344, 22.239], [5.886, 1.343, 23.768], [7.03, 6.594, 23.342], [8.646, 3.073, 19.539], [3.078, 8.343, 23.714], [2.711, 6.72, 19.712], [3.078, 1.345, 23.708], [6.517, 6.916, 19.035], [8.325, 4.844, 23.712], [4.444, 4.844, 22.24], [4.182, 4.982, 20.158], [8.329, 8.344, 23.715], [8.278, 10.095, 21.758], [0.733, 4.903, 17.767], [5.557, 3.094, 21.954], [3.028, 6.594, 21.756], [5.886, 8.346, 23.766], [3.077, 8.898, 15.52], [0.305, 10.092, 21.953], [4.309, 6.388, 15.01], [4.446, 1.343, 22.237], [7.032, 10.093, 23.344], [5.557, 6.595, 21.952], [9.034, 7.755, 14.412], [2.049, 3.273, 17.614], [4.965, 7.329, 12.807], [3.606, 3.596, 15.712], [6.511, 0.343, 16.706], [7.309, 6.247, 15.262], [8.918, 9.884, 17.626], [4.676, 10.241, 15.04], [7.562, 3.738, 15.433], [4.657, 3.195, 18.361], [9.57, 6.415, 18.0], [7.255, 3.486, 9.651], [9.504, 0.903, 12.31], [0.54, 1.46, 17.04], [7.328, 6.99, 12.834], [1.676, 5.255, 15.955]]}, "structure_after_r2SCAN": {"cell_angstrom": [10.5, 10.5, 29.0], "elements": "Si O Si O Si O Si Si O O O Si O Si O O O Si O O O O Si O Si O O O O Si O O O O O O Si Si Si Si Si O O O O O Si O O O O O O O O O Si O O O Si Si O O O Si O Si O O Si Si O O Hf Hf O O Hf O Hf O O O O Hf Hf O Hf O Hf O O Hf O O O O O Hf O Hf O O O O Hf O O O O Hf O O Hf O O Hf Hf O O Hf O Hf Hf O Hf O O O Hf O O O Hf O O O O O O Hf Hf O La O Na La O O O La Na O O Na Na La O O", "tags": "0101000011111101111111011001100100101110100001111000001000010100110100101212211221211221122211122111212111112212111122111222121212212212221212221111111111111111", "positions_angstrom": [[3.743, 9.258, 7.328], [5.632, 3.085, 11.137], [0.996, 9.025, 6.487], [3.967, 1.148, 10.674], [5.669, 6.847, 7.494], [3.729, 0.395, 7.542], [1.188, 6.043, 6.167], [9.689, 3.949, 5.936], [7.356, 10.23, 14.876], [2.064, 10.058, 10.509], [9.54, 5.226, 12.218], [8.789, 1.165, 9.444], [3.967, 9.759, 12.543], [3.046, 4.529, 11.93], [6.398, 7.084, 8.92], [5.016, 5.79, 16.438], [4.524, 5.092, 12.347], [7.949, 5.522, 12.207], [0.178, 4.477, 9.93], [9.266, 10.296, 10.172], [7.095, 4.349, 12.962], [0.432, 3.038, 12.191], [3.985, 4.706, 6.289], [0.575, 10.632, 17.875], [1.516, 2.429, 13.247], [5.349, 4.508, 5.363], [6.988, 3.467, 7.197], [8.724, 2.301, 10.515], [2.704, 3.558, 13.191], [10.188, 5.199, 8.602], [9.614, 4.097, 7.563], [9.588, 9.177, 12.515], [8.946, 6.193, 8.886], [3.477, 3.138, 6.527], [1.687, 5.393, 11.793], [4.702, 2.614, 8.609], [5.594, 3.79, 12.656], [9.602, 8.9, 10.953], [4.37, 2.598, 10.215], [4.295, 1.884, 7.224], [0.297, 4.524, 11.529], [2.595, 9.152, 6.179], [4.532, 5.652, 7.539], [8.241, 4.316, 5.231], [0.747, 9.041, 8.098], [3.207, 3.69, 10.543], [4.798, 7.192, 15.534], [8.283, 8.063, 10.461], [0.496, 8.161, 10.357], [8.18, 1.117, 6.192], [0.695, 7.567, 5.82], [9.844, 1.242, 8.202], [0.072, 10.287, 5.999], [0.232, 5.026, 5.35], [2.139, 1.08, 12.64], [2.716, 5.594, 5.764], [6.854, 4.629, 6.045], [5.634, 1.477, 6.412], [7.288, 1.22, 8.603], [5.177, 2.946, 13.91], [9.772, 1.103, 6.55], [7.482, 0.703, 16.149], [5.046, 8.304, 6.992], [3.22, 8.6, 8.721], [7.351, 5.498, 10.678], [7.744, 6.774, 9.741], [6.85, 6.189, 6.555], [1.66, 8.924, 9.445], [0.929, 5.877, 7.778], [10.278, 2.436, 5.752], [3.068, 0.167, 11.623], [7.044, 1.832, 7.107], [3.325, 10.678, 17.983], [2.356, 3.774, 21.622], [4.675, 1.837, 18.065], [1.107, 7.266, 23.209], [5.21, 5.521, 23.633], [8.902, 5.51, 20.061], [1.92, 10.827, 19.466], [-0.04, 5.517, 23.635], [1.108, 3.769, 23.209], [3.666, 2.14, 16.291], [7.605, 3.768, 21.623], [3.579, 2.003, 19.913], [9.136, 4.051, 17.773], [9.019, 9.017, 22.105], [6.357, 3.769, 23.209], [0.939, 7.544, 17.807], [2.276, 3.757, 19.408], [-0.037, 9.017, 23.629], [3.77, 9.021, 22.104], [4.884, 10.77, 21.819], [6.591, 2.375, 18.815], [4.823, 5.783, 18.451], [5.683, 10.502, 19.086], [-0.038, 2.019, 23.632], [7.604, 7.272, 21.622], [6.625, 5.235, 19.058], [0.817, 9.018, 19.768], [4.547, 9.05, 18.279], [2.403, 5.522, 23.581], [7.706, 7.049, 19.477], [-0.367, 7.265, 21.819], [1.093, 2.157, 19.385], [3.431, 8.962, 20.002], [4.78, 8.664, 16.306], [7.528, 10.969, 19.458], [-0.303, 8.659, 15.954], [-0.365, 3.769, 21.818], [2.354, 10.768, 21.621], [8.525, 9.065, 19.751], [9.02, 5.517, 22.106], [8.832, 1.957, 19.979], [3.364, 7.266, 18.01], [1.626, 7.821, 15.867], [1.088, 2.382, 14.757], [7.654, 2.022, 23.58], [1.106, 10.767, 23.206], [-0.539, 9.0, 18.019], [1.06, 5.527, 19.432], [8.369, 1.995, 15.827], [9.02, 2.019, 22.105], [5.212, 2.019, 23.634], [6.356, 7.27, 23.208], [7.986, 3.744, 19.401], [2.404, 9.019, 23.579], [2.034, 7.352, 19.584], [2.404, 2.021, 23.574], [5.899, 7.613, 18.83], [7.651, 5.52, 23.577], [3.77, 5.52, 22.106], [3.55, 5.613, 20.026], [7.655, 9.02, 23.581], [7.604, 10.771, 21.623], [0.005, 5.572, 17.653], [4.884, 3.77, 21.82], [2.355, 7.27, 21.622], [5.213, 9.022, 23.632], [2.268, 9.556, 15.308], [-0.369, 10.768, 21.819], [3.294, 6.88, 14.94], [3.772, 2.019, 22.103], [6.358, 10.769, 23.21], [4.883, 7.271, 21.818], [8.392, 8.313, 14.436], [1.408, 3.978, 17.469], [5.219, 7.659, 12.457], [3.017, 4.2, 15.681], [5.944, 1.038, 16.568], [6.04, 7.329, 14.585], [8.226, 10.476, 17.516], [4.094, 10.701, 14.926], [6.983, 3.639, 15.359], [4.015, 3.893, 18.157], [8.895, 7.08, 17.883], [7.224, 3.57, 9.574], [9.07, 1.062, 12.394], [-0.032, 2.1, 16.892], [7.64, 6.951, 12.713], [0.722, 5.907, 15.803]]}, "run_times": ["melt and quench of 2 cells with the learned potential PET-MAD, 64 runs (160 atoms): 2,275 to 6,032 s each on 4 vCPUs (AMD EPYC, Intel Xeon).", "r²SCAN relaxation, 125 runs (160 atoms): 146 to 963 s each on 16 vCPUs (AMD EPYC, Intel Xeon).", "HSE06 single point, 4 runs (160 atoms): 442 to 851 s each on 16 vCPUs (AMD EPYC, Intel Xeon)."]}